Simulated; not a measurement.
{"formula": "ZrTaTe4", "space_group": "P-3m1", "property": "optical response and colour of a metal", "method": {"name": "r²SCAN+rVV10", "program": "dft", "known_error": "In our tests on 21 metals, its reflectance near 633 nm missed the measured one by 4 percentage points in the median, but by 19 to 28 in copper, TiN and AuAl₂, and in an earlier test by 38 in VN."}, "notes": ["The spectrum is that of independent particles, without local fields or spin–orbit coupling. The free electrons' damping isn't calculated, but taken as 0.1 eV. The transitions between bands are smeared by 0.1 eV, and their lifetimes, which would smooth peaks and dips, are left out.", "A reflectance is a flat surface's at normal incidence, and the colour is that of its mirror reflection in daylight. They and ε are means over polarisations. The film is free-standing and has that mean ε, and the sunlight is AM1.5G. The sphere is far smaller than the wavelength, and a value for a range is a mean over photon energy. The dip is the lowest clear local minimum from 390 to 750 nm, and its place is only rough.", "Local fields would change ε most for light polarised perpendicular to its layers.", "The lowest plasmon is taken as the first energy at which ε₁ rises through zero with an ε₂ under 2, or under 5 if that zero is sharp. The strongest peak of energy loss can lie far higher. Over 8 eV ε₁ often grazes zero, so the plasmon can be many eV wide, and another zero could have counted. Its energy hasn't been tested against measurement."], "values": {"unscreened_plasma_energy_of_free_electrons_eV": 3.29, "least_unscreened_plasma_energy_over_polarisations_eV": 0.97, "polarisation_of_plasmon_and_onset": "across c", "lowest_plasmon_eV": 17.74, "interband_onset_eV": null, "reflectance_percent": {"450 nm": 26, "550 nm": 30, "633 nm": 43, "650 nm": 44}, "permittivity_at_633_nm": {"ε1": 1.3, "ε2": 6.8}, "dip_in_reflectance": {"wavelength_nm": 490, "reflectance_percent": 26}, "interband_ε2": {"0.5 eV": 20, "0.75 eV": 18, "1 eV": 24, "1.25 eV": 18, "1.5 eV": 9.5, "2 eV": 6.4, "3 eV": 6.7, "5 eV": 11}, "colour_CIELAB": {"L*": 63, "a*": 11, "b*": 8, "C*": 14}, "sunlight_absorbed_by_an_opaque_piece_percent": 56, "daylight_through_a_10_nm_film_percent": 58, "width_of_hyperbolic_range_eV": 0.24, "absorption_of_a_small_sphere_in_water_um2_per_um3": {"400 to 700 nm": 18, "700 to 1350 nm": 7.1}, "mean_interband_ε2_from_800_to_2500_nm": 18}, "structure": {"cell": {"a": 3.831, "c": 13.618}, "sites": [["Zr", "1a", 0, 0, 0], ["Ta", "1b", 0, 0, 0.5], ["Te", "2d", "1/3", "2/3", 0.1355], ["Te", "2d", "1/3", "2/3", 0.6277]], "relaxed_in": "r²SCAN+rVV10", "starting_structure": "a calculated one from the Materials Project"}, "ground_state": {"method": "r²SCAN+rVV10", "program": "dft", "energy_above_hull_meV_per_atom": 43, "magnetic_order": "none"}, "notes_on_the_results": {"notes": ["The free electrons' plasma energy is 3.29 eV (4.0 across c and 1.0 along c). The plasmon is given for light polarised across c, where the crystal conducts best. That polarisation's ε₁ first rises through zero at 0.85 eV, but with an ε₂ of 22 that is too damped to count as a plasmon. The lowest zero that is sharp, or has little loss, is the plasmon at 17.74 eV.", "Up to 8 eV, the mean ε₂ of the transitions between bands has local peaks of 27 at 1.1 eV and 11 at 4.8 eV. For light polarised across c, the ε₂ of the transitions between bands is already over 1 at 0.3 eV, the lowest energy that is looked at, so no onset is given. A clear window, in which it stays under 1 just above the plasmon, is looked for only where the plasmon lies under 5 eV.", "At 633 nm, by axis, ε is −3.0 + 7.0i across c and 10 + 6.2i along c. Depending on the polarisation, it reflects 48% across c and 32% along c, a contrast of 16 points.", "Between 0.5 and 5 eV, a small sphere of it in water absorbs with its most prominent peak at 2.13 eV, where its cross-section for each volume is 26 μm² per μm³ and ε is −1.2 + 5.5i for the polarisation that absorbs most. By 5 eV that cross-section has risen further, to 42. The sphere's plasmon needs ε₁ near −3.5 and a small ε₂.", "From 0.3 eV, the lowest energy that is looked at, to 0.54 eV the crystal is hyperbolic: ε₁ is negative for one polarisation and positive for another, and in both larger in size than ε₂. The loss matters least at 0.44 eV, where ε is −60 + 47i across c and 17 + 11i along c. Its upper end is set by the negative ε₁, and just beyond it ε is −31 + 31i across c."]}, "run_times": {"this_property": ["r²SCAN+rVV10 single point with independent-particle optics (6 atoms, 450 k-points, 104 bands, k·p interpolation between the k-points): 46 s on 4 vCPUs (AMD EPYC)."]}}